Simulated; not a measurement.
{"formula": "Ba3P6O6N8", "space_group": "P-3", "property": "point defect", "of": {"defect": "Si on N's site", "site": ["N", "6g", 0.0229, 0.3283, 0.4019]}, "method": {"name": "HSE06 supercell at one k-point, with the atoms held where r²SCAN left them after a search in PBEsol, and corrected for its size", "program": "VASP 6.6.1, with our DFT code for the band gap and the permittivities, and pydefect 0.10.1 for the correction"}, "notes": ["Only the nearest neighbours are listed, so longer bonds may be left out.", "The remaining notes are on the crystal's structure and ground state.", "The gap in r²SCAN is typically 20 to 30% too narrow, by our tests."], "caution": "Some of these results are doubtful; see the notes after them.", "values": {"host_band_gap_eV": 6.03, "stable_charges": [3, 2, 1, 0, -1], "transition_levels": [{"charges": "+3/+2", "above_valence_band_eV": 0.82, "below_conduction_band_eV": 5.2}, {"charges": "+2/+1", "above_valence_band_eV": 1.25, "below_conduction_band_eV": 4.78}, {"charges": "+1/0", "above_valence_band_eV": 2.19, "below_conduction_band_eV": 3.83}, {"charges": "0/-1", "above_valence_band_eV": 3.1, "below_conduction_band_eV": 2.93}]}, "structure": {"cell": {"a": 7.419, "c": 6.333}, "sites": [["Ba", "1a", 0, 0, 0], ["Ba", "2d", "1/3", "2/3", 0.1146], ["P", "6g", 0.1763, 0.4002, 0.6027], ["O", "6g", 0.0772, 0.3679, 0.8211], ["N", "2d", "1/3", "2/3", 0.5724], ["N", "6g", 0.0229, 0.3283, 0.4019]], "relaxed_in": "r²SCAN", "starting_structure": "a measured one from the Crystallography Open Database"}, "ground_state": {"method": "r²SCAN", "program": "our DFT code", "energy_above_hull_meV_per_atom": 0, "magnetic_order": "none"}, "notes_on_the_results": {"notes": ["Charges from +3 to −1 were calculated, in a supercell of 69 atoms whose images lie 9.8 Å apart. There, at one mean-value k-point, away from Γ, VASP relaxed 16 defect structures with PBEsol, and then, with r²SCAN, the best at each charge that the defect held. A relaxation stops, often at its first step in the second functional, once it is predicted to gain under 4 meV more in the first or 8 meV in the second, and that gain is counted. One that runs out of steps may have up to 50 meV left. The size correction (after Kumagai and Oba) uses a static permittivity of 9.9 to 11.0 by axis. Of two sites it is on the one that is lowest at a charge of −1, by 0.28 eV in PBEsol. Its other charges were started only there, and on another site its levels may differ.", "VASP then ran HSE06 on five of the defect's structures and on the perfect cell, with the atoms held. Those are the states that were stable in r²SCAN or might become so, and the hybrid hasn't tested any other charge. The valence-band top is the perfect cell's highest level, moved by r²SCAN's step from its k-point to the true top, and the gap of 6.0 eV is HSE06's by our DFT code.", "As the Fermi level rises through the gap, the defect's charge goes from +3 to +2, then +1, then 0, then −1. (+3/+2) lies 0.82 eV above the valence-band top and 5.20 eV below the conduction-band bottom. (+2/+1) lies 1.25 eV above the valence-band top and 4.78 eV below the conduction-band bottom. (+1/0) lies 2.19 eV above the valence-band top and 3.83 eV below the conduction-band bottom. (0/−1) lies 3.10 eV above the valence-band top and 2.93 eV below the conduction-band bottom.", "Counting from the valence-band top, the study from r²SCAN's energies, in the same gap, has (+3/+2) at 0.67 eV; (+2/+1) at 1.23 eV; (+1/0) at 2.14 eV; (0/−1) at 3.12 eV.", "At a charge of −1, it has 2 P at 2.05 to 2.12 Å and 1 Ba at 2.98 Å, where N had 2 P at 1.60 Å, and lies 0.7 Å off the site. At a charge of 0, with one unpaired electron and 58% of the atoms' spin on one Si, it has 2 P at 2.10 to 2.16 Å and 1 Ba at 3.02 Å, where N had 2 P at 1.60 Å and 1 Ba at 3.02 Å, and lies 0.6 Å off the site. At a charge of +1, it has 1 O at 1.88 Å and 2 P at 2.15 to 2.23 Å, where N had 2 P at 1.60 Å, and lies 0.7 Å off the site. At a charge of +2, with one unpaired electron and 50% of the atoms' spin on one Si, it has 1 N at 1.84 Å and 2 P at 2.13 to 2.16 Å, where N had 2 P at 1.60 Å, and lies 0.6 Å off the site, and one N atom has moved 0.8 Å towards the defect's site. At a charge of +3, it has 2 N at 1.96 to 2.21 Å and 1 P at 2.13 Å, where N had 2 P at 1.60 Å (of which 1 P is now 2.44 Å away), and lies 0.4 Å off the site, and one P atom has moved 1.2 Å away from the defect's site.", "HSE06 often makes so wide a gap too narrow, by a few tenths of an eV or, in the widest, by over 2 eV, so levels may lie further from one edge or both than is given, and one just inside the true gap may be missed."], "on_the_method": {"known_error": "Only two deep acceptors' levels were checked, which were 0.06 and 0.13 eV deeper than measured."}}, "run_times": {"this_property": ["Our DFT code, r²SCAN single point (23 atoms, 36 k-points): 11 s on 4 vCPUs (AMD EPYC).", "Our DFT code, HSE06 single point with band energies (23 atoms, 18 k-points, bands at 2 k-points): 61 s on 16 vCPUs (AMD EPYC).", "Our DFT code, r²SCAN single point with band energies (23 atoms, 80 k-points, bands at 4 k-points): 15 s on 4 vCPUs (AMD EPYC).", "Our DFT code, r²SCAN DFPT Γ-point phonons, permittivity and Born charges with their ground state (23 atoms, 36 k-points, further k-points of its own for the field's response): 33 s on 16 vCPUs (AMD EPYC).", "pydefect, finite-size charge corrections, 21 runs: 2 to 3 s each on 4 vCPUs (AMD EPYC), summing to 57 s.", "Its runs, timed or not, include those on the perfect crystal, and the semilocal search for the defect's structures."]}}